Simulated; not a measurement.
{"formula": "Nb2VW", "space_group": "Fm-3m", "property": "Bader charges", "method": {"name": "r²SCAN, with Bader's analysis of the density", "program": "our DFT code", "known_error": "In our tests on over 100 crystals, our DFT code's and VASP's mean charges of an element differed by 0.01 e in the median, and by about 0.3 e at most, in perchlorates, where our DFT code's match a calculation with all the electrons."}, "notes": ["A Bader charge is not an oxidation state: in a salt it's usually smaller, and in an alloy it also counts how the atoms share the space.", "Our own script averages the atoms' charges, and gives any maximum of the density on a bond between two like atoms of a non-metal or metalloid to those atoms.", "Electrons between the atoms, as in an electride, count as an atom's unless the density has a maximum there.", "The values leave out spin–orbit coupling.", "The remaining notes are on the crystal's structure and ground state.", "r²SCAN can give a metal moments that are too large, or that the real one lacks, and can choose the wrong order."], "caution": "The crystal's structure or ground state is in some doubt; see the notes after the results.", "structure": {"cell": {"a": 6.426}, "sites": [["Nb", "8c", 0.25, 0.25, 0.25], ["V", "4a", 0, 0, 0], ["W", "4b", 0.5, 0.5, 0.5]], "relaxed_in": "r²SCAN", "starting_structure": "a calculated one from the Alexandria database"}, "values": {"mean_charges_e": {"Nb": 0.41, "V": 0.47, "W": -1.3}, "mean_basin_volumes_Å3": {"Nb": 16.0, "V": 12.5, "W": 21.9}}, "ground_state": {"method": "r²SCAN", "program": "our DFT code", "energy_above_hull_meV_per_atom": 55, "magnetic_order": "antiferromagnetic"}, "notes_on_the_results": {"notes": ["The remaining notes are on the crystal's structure and ground state.", "In its magnetic order, a distortion strains the crystal by up to 0.3%, which is averaged out in the structure that is given."]}, "run_times": {"this_property": ["Our DFT code, r²SCAN single point with Bader charges (8 atoms, 864 k-points, spin-polarised): 18 s on 16 vCPUs (AMD EPYC)."]}}